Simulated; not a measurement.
{"formula": "Mn2TiSnO6", "space_group": "R3", "property": "band gap and magnetic moments under pressure", "method": {"name": "r²SCAN+U (U = 1.7 eV on Mn and 1.4 eV on Ti), from cells of slightly less and more volume with the shape and atoms relaxed, at 0 K", "program": "dft", "known_error": "In our tests of r²SCAN on nine mostly stiff crystals without moments, the gap's dE/d ln V was on average 1.0 eV from the measured one and its dE/dP 7 meV per GPa, though a soft crystal's error per GPa can be many times that, and those tests say nothing of a magnet's slopes."}, "notes": ["The slopes leave out spin–orbit coupling, which can change them.", "The remaining notes are on the crystal's structure and ground state.", "In our tests on oxides of divalent Mn or Ni, the gap in r²SCAN with a U was mostly too narrow, by up to 1.8 eV.", "r²SCAN+U can choose the wrong magnetic order, or give one to a crystal that really has none."], "caution": "Some of these results are doubtful; see the notes after them.", "values": {"gap_slope_with_pressure_meV_per_GPa": 3.2, "gap_slope_with_log_volume_eV": -0.59, "least_direct_gap_slope_with_log_volume_eV": -0.52, "log_moment_slope_with_log_volume": 0.08, "hydrostatic_bulk_modulus_GPa": 184}, "structure": {"cell": {"a": 5.305, "c": 13.85}, "sites": [["Mn", "3a", 0, 0, 0], ["Mn", "3a", 0, 0, 0.4954], ["Ti", "3a", 0, 0, 0.219], ["Sn", "3a", 0, 0, 0.7173], ["O", "9b", 0.0514, 0.7131, 0.2862], ["O", "9b", 0.058, 0.3586, 0.7883]], "relaxed_in": "r²SCAN+U (U = 1.7 eV on Mn and 1.4 eV on Ti)", "starting_structure": "a calculated one from the Alexandria database"}, "ground_state": {"method": "r²SCAN+U", "program": "dft", "energy_above_hull_meV_per_atom": 39, "band_gap_eV": 2.18, "band_gap_with_spin_orbit_eV": 2.17, "magnetic_order": "ferrimagnetic"}, "notes_on_the_results": {"notes": ["With 2% less and more volume (steps of 0.02 in ln V), and the shape and atoms relaxed, in the same magnetic order, the pressure changes by +3.85 and −3.50 GPa, which is a bulk modulus of 184 GPa. Each 1% of volume changes a by 0.27% and c by 0.46%.", "The r²SCAN+U gap changes by +12 meV when squeezed and by −12 meV when stretched, so dE/d ln V is −0.59 eV and dE/dP is 3.2 meV per GPa.", "The least direct gap changes by +9 meV when squeezed and by −11 meV when stretched, so its dE/d ln V is −0.52 eV and its dE/dP is 2.8 meV per GPa.", "The integral of the spin density's size, which is 0.97 μB per atom, changes by −0.17% when squeezed and by +0.16% when stretched, so d ln m/d ln V is 0.08.", "A slope of under 1 eV in the volume is within the method's error, so even its sign is unsure.", "The remaining notes are on the crystal's structure and ground state.", "Its opposed Mn moments are equal, as in an antiferromagnet, and it counts as ferrimagnetic only because no symmetry relates their sites."]}, "run_times": {"this_property": ["r²SCAN+U relaxation in a fixed cell, 5 runs (10 atoms, 7×7×7 k-mesh, spin-polarised): from 16 s (3 steps) to 29 s (6 steps) on 16 vCPUs (AMD EPYC), summing to 2.0 min.", "r²SCAN+U single point with band energies, 3 runs (10 atoms, 7×7×7 k-mesh, bands at 53 k-points, spin-polarised): 8 to 11 s each on 16 vCPUs (AMD EPYC), summing to 30 s.", "Together these used 41 vCPU-minutes."]}}